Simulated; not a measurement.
{"formula": "Mn3FeAs4", "space_group": "P2/m", "property": "band gap", "method": {"name": "HSE06, without phonons or spin–orbit coupling", "program": "dft", "known_error": "In our tests HSE06 closed several narrow gaps, of up to 0.3 eV, and an optical one of 0.75 eV. A zero can also be false where the real crystal has a lower symmetry."}, "notes": ["The run keeps the crystal's symmetry, so it could miss a gap that needs orbitals or charges to order.", "The remaining notes are on the crystal's structure and ground state.", "r²SCAN puts the magnetic metals Cr, Fe and Co too low in energy beside many of their compounds, so one that has been made can seem unstable, most of all where that element is among its competing phases.", "r²SCAN can give a metal moments that are too large, or that the real one lacks, and can choose the wrong order.", "r²SCAN's large moments on Mn made several metals' volumes over 5% too large in our tests."], "values": {"band_gap_eV": 0.0}, "structure": {"cell": {"a": 5.545, "b": 3.749, "c": 6.441, "beta": 90.14}, "sites": [["Mn", "1a", 0, 0, 0], ["Mn", "1d", 0.5, 0, 0], ["Mn", "1f", 0, 0.5, 0.5], ["Fe", "1h", 0.5, 0.5, 0.5], ["As", "2m", 0.257, 0, 0.338], ["As", "2n", 0.2538, 0.5, 0.8309]], "relaxed_in": "r²SCAN", "starting_structure": "a calculated one from the Alexandria database"}, "ground_state": {"method": "r²SCAN", "program": "dft", "energy_above_hull_meV_per_atom": 29, "band_gap_eV": 0.0, "magnetic_order": "ferromagnetic"}, "notes_on_the_results": {"notes": ["Neither spin has a gap at the Fermi level in HSE06.", "The remaining notes are on the crystal's structure and ground state.", "The crystal's relaxation began in space group Pm with 8 atoms in the primitive cell, and ended within 0.03 Å of the higher symmetry of space group P2/m."]}, "run_times": {"this_property": ["HSE06 single point with band energies (8 atoms, 120 k-points, bands at 12 k-points, spin-polarised): 97 s on 16 vCPUs (AMD EPYC).", "HSE06 single point (8 atoms, 120 k-points, spin-polarised): 59 s on 16 vCPUs (AMD EPYC).", "Together these used 42 vCPU-minutes."]}}